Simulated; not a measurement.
{"material": "amorphous SiO₂/largely crystalline HfO₂ with an oxide layer of 75% Ce and 25% Tc", "family": "dipole layers between amorphous silica and largely crystalline hafnia", "design": {"dopant": "Ce", "codopant": "Tc", "share": 25}, "added_cations_1e14_per_cm2": {"Ce": 5.44, "Tc": 1.81}, "method": "Learned potentials made this structure. NEP89 quenched the two films, and PET-MAD relaxed them, and then, with every mass set to 25 u, melted the middle of the stack at 5000 K, held it at 3200 K for 4.5 ps, cooled it to 1400 K in 9 ps and then to 100 K, and relaxed it. r²SCAN at 500 eV (PAW, Γ point, dipole correction) then relaxed it for up to 12 steps, towards 0.12 eV/Å. Atoms tagged 0 stayed where the potentials put them, and those tagged 2 moved as one body. The undoped stacks' and crystalline oxides' values were calculated beforehand in the DFT code, with the same PAW files. A threshold shift is the vacuum step of a blank, which is the same stack with a layer of HfO₂, less this stack's. In trials with Tc alone, no chain of bonds joined the silica to the hafnia in 8 of 11 cells. The shift of such a cell is that of two separate faces with the oxide between them, and not of a bonded gate stack.", "check_against_measurements": "This method missed its check: for six elements, differences between mean shifts were 0.32 V off, where 0.25 was allowed and predicting no change gives 0.44. That supports a large change's direction, and not its size. The other quantities are unchecked. No measured shift was compared for Ce. No measured shift was compared for Tc.", "limits": "There is no silicon channel, gate metal or fixed charge, and the layer was put at the interface by hand. The potentials have no explicit long-range electrostatics. PET-MAD's energies favour large dipoles more than r²SCAN's do, so it probably exaggerates differences between layers. The slab's free faces can set its gap. The melt's height is fixed by an assumed volume for each oxide, which the added thickness mostly repeats.", "note": "This is one small glass. Its step scatters from glass to glass by 0.6 to 1.2 V, depending on the layer, so only the mean of many is a prediction. A state's shares are as the DFT code divides it among the atoms, and another division would give other shares.", "zero_of_the_shifts": "The blank only adds HfO₂ to HfO₂, which should shift nothing, yet its vacuum step lies 0.26 ± 0.05 V from that of the stack with no layer, for an unknown cause. So the zero of these shifts is unsure by about that much, and those from the blank were mostly more negative than the measured ones.", "threshold_shift_of_all_cells_V": {"mean": -0.52, "standard_error": 0.061, "cells": 114, "mean_from_the_stack_with_no_layer": -0.253}, "left_out_of_the_mean_because": "the gap was under 0.2 eV", "r2SCAN": {"vacuum_step_hafnia_less_silica_eV": -0.086, "slab_gap_eV": 0.042, "highest_filled_state_shares": {"O": 0.94, "Si": 0.0, "Hf": 0.06, "Ce": 0.0, "Tc": 0.0}, "lowest_empty_state_shares": {"O": 0.47, "Si": 0.01, "Hf": 0.02, "Ce": 0.02, "Tc": 0.49}, "threshold_shift_V": -1.589, "largest_force_left_eV_per_angstrom": 0.506, "dopants": {"Ce": {"effective_coordination_number": 4.73, "oxygen_bond_angstrom": 2.214, "share_of_its_oxygens_on_Si": 0.25, "share_of_its_oxygens_on_Hf": 0.82}, "Tc": {"effective_coordination_number": 4.17, "oxygen_bond_angstrom": 1.75, "share_of_its_oxygens_on_Si": 0.22, "share_of_its_oxygens_on_Hf": 0.33}}, "Si_O_Si_bridges": 41, "oxygens_on_one_Si": 15, "O_O_bonds": 0}, "structure_from_the_learned_potentials": {"cell_angstrom": [10.5, 10.5, 30.0], "elements": "O O O Si O O O Si Si Si O O O O Si O O O O O O O O O O Si Si O O O Si Si O Si O O Si O O O Si Si Si O Si O O Si O O O O O O O O Si O Si O O Si Si O Si O Si Si O Si O O O Hf O O Hf O O Hf O O O Hf O O Hf Hf Hf O O Hf Hf O O O Hf Hf O O O O O O O Hf O Hf Hf Hf O O O O O O O Hf O O Hf O O Hf O Hf O O O Hf Hf O Hf O O O O O O O O Hf Hf O O O O O O O O O O Ce Ce Ce O Ce Ce O O O Ce O O Tc O O Tc O O", "tags": "100111011010110110000010100110101110001000001010011100100010110000110111221221111112122221112211212222122111121212221111221121111111212112222121111111111111111111111111111", "positions_angstrom": [[8.476, 6.173, 13.839], [8.244, 7.063, 5.038], [1.873, 1.411, 6.857], [1.591, 3.404, 11.219], [3.56, 5.743, 12.428], [2.43, 6.482, 10.071], [1.326, 9.439, 7.126], [6.148, 5.524, 10.399], [9.735, 2.636, 9.463], [7.905, 9.722, 8.334], [0.459, 4.076, 19.204], [9.821, 8.393, 6.316], [6.653, 5.416, 11.98], [3.301, 4.255, 19.276], [4.308, 3.884, 6.246], [2.009, 2.767, 12.629], [3.623, 1.092, 11.215], [9.495, 9.501, 8.663], [7.973, 9.884, 5.123], [5.726, 4.216, 5.523], [7.394, 2.097, 5.39], [3.8, 10.243, 7.352], [8.28, 2.773, 12.424], [7.485, 3.846, 7.44], [7.371, 5.663, 9.343], [7.238, 3.66, 5.827], [0.405, 1.994, 6.607], [0.415, 2.496, 10.548], [6.074, 1.811, 11.406], [1.698, 5.361, 7.593], [6.009, 8.528, 10.545], [2.68, 9.256, 7.974], [2.757, 3.676, 10.122], [3.2, 10.056, 10.841], [8.43, 1.787, 10.014], [7.784, 0.582, 7.453], [1.443, 4.853, 6.063], [3.001, 4.612, 5.552], [5.143, 10.331, 12.908], [8.394, 4.509, 5.048], [8.338, 4.94, 8.298], [3.43, 1.327, 7.247], [1.965, 6.646, 8.532], [0.536, 7.417, 8.589], [8.098, 9.191, 12.764], [4.382, 4.26, 7.85], [9.381, 4.191, 9.286], [0.031, 8.687, 7.719], [7.431, 8.528, 7.295], [2.373, 9.822, 9.469], [4.578, 9.231, 10.644], [6.989, 8.389, 11.842], [0.649, 3.451, 5.97], [0.347, 5.81, 5.259], [6.908, 9.519, 9.578], [4.195, 2.248, 6.159], [9.213, 5.822, 5.574], [9.158, 5.789, 7.201], [4.8, 1.278, 12.311], [9.852, 1.128, 5.726], [1.629, 7.093, 12.79], [0.208, 3.734, 17.575], [8.248, 0.815, 5.899], [3.086, 7.684, 7.914], [8.273, 8.459, 5.88], [10.147, 2.132, 8.002], [2.19, 6.079, 11.63], [4.078, 3.454, 9.237], [3.798, 1.894, 8.719], [7.648, 1.59, 11.408], [4.05, 6.44, 16.535], [5.539, 7.009, 10.199], [9.18, 0.917, 22.686], [5.256, 9.754, 23.387], [0.022, 9.708, 20.664], [3.982, 2.611, 24.584], [5.455, 6.074, 23.074], [5.439, 2.293, 20.846], [9.514, 7.756, 22.275], [1.81, 4.22, 20.706], [7.068, 2.529, 16.631], [3.943, 2.664, 16.468], [6.521, 3.994, 14.261], [2.876, 7.637, 24.331], [7.259, 5.714, 16.048], [1.088, 4.287, 22.891], [5.349, 2.541, 23.044], [7.81, 0.874, 24.222], [0.418, 6.284, 22.874], [2.109, 10.003, 17.706], [8.057, 0.273, 12.237], [0.63, 0.299, 16.702], [2.636, 4.29, 24.194], [3.436, 9.592, 24.779], [8.97, 3.689, 22.284], [7.123, 6.944, 21.992], [0.017, 2.485, 23.151], [6.48, 0.546, 20.427], [6.055, 8.023, 23.876], [6.904, 5.862, 24.572], [3.842, 4.194, 22.548], [6.37, 4.26, 22.667], [1.608, 4.503, 17.031], [8.77, 9.396, 24.184], [1.181, 8.232, 23.421], [3.105, 6.484, 14.312], [5.617, 4.666, 17.811], [9.263, 2.947, 20.23], [3.555, 4.541, 17.218], [8.031, 7.496, 23.746], [9.286, 2.85, 18.122], [9.178, 2.544, 24.704], [7.105, 6.552, 18.972], [1.505, 2.62, 24.756], [1.606, 6.046, 24.635], [1.16, 0.628, 23.216], [0.608, 2.553, 21.128], [6.179, 7.716, 20.374], [1.384, 7.064, 15.36], [5.017, 6.092, 20.947], [10.267, 9.724, 22.623], [3.909, 7.664, 22.673], [8.263, 1.302, 20.23], [5.453, 9.179, 14.451], [6.193, 10.431, 24.962], [5.541, 2.423, 15.372], [4.748, 7.816, 18.743], [3.519, 8.488, 14.686], [7.634, 4.047, 19.576], [6.228, 6.933, 17.27], [7.75, 4.143, 17.524], [7.58, 9.182, 19.708], [7.942, 4.188, 24.069], [3.266, 4.594, 14.968], [6.473, 0.813, 22.658], [1.176, 5.993, 21.033], [4.499, 2.234, 13.583], [6.703, 2.627, 24.552], [9.334, 5.92, 24.082], [3.859, 0.815, 22.708], [4.061, 5.902, 24.593], [9.51, 8.961, 19.23], [2.735, 1.011, 24.355], [5.58, 9.43, 21.292], [5.605, 6.845, 14.143], [0.079, 7.662, 18.1], [5.964, 0.492, 18.477], [9.627, 8.753, 12.717], [5.807, 0.497, 15.381], [10.274, 3.374, 14.255], [2.252, 9.61, 12.048], [9.504, 10.447, 17.913], [1.772, 0.587, 14.979], [9.858, 7.102, 16.259], [2.211, 2.704, 14.728], [3.327, 8.403, 17.276], [5.549, 8.745, 16.474], [7.283, 10.372, 17.088], [5.51, 4.302, 20.102], [7.468, 9.06, 14.244], [1.06, 4.898, 11.558], [8.731, 1.24, 14.977], [1.08, 9.096, 13.681], [9.626, 4.869, 16.899], [0.703, 2.321, 16.708], [9.414, 2.036, 13.647], [5.272, 4.179, 10.13], [0.045, 0.991, 12.966], [6.882, 5.641, 13.803], [8.006, 8.204, 17.094], [10.36, 9.304, 15.542]]}, "structure_after_r2SCAN": {"cell_angstrom": [10.5, 10.5, 30.0], "elements": "O O O Si O O O Si Si Si O O O O Si O O O O O O O O O O Si Si O O O Si Si O Si O O Si O O O Si Si Si O Si O O Si O O O O O O O O Si O Si O O Si Si O Si O Si Si O Si O O O Hf O O Hf O O Hf O O O Hf O O Hf Hf Hf O O Hf Hf O O O Hf Hf O O O O O O O Hf O Hf Hf Hf O O O O O O O Hf O O Hf O O Hf O Hf O O O Hf Hf O Hf O O O O O O O O Hf Hf O O O O O O O O O O Ce Ce Ce O Ce Ce O O O Ce O O Tc O O Tc O O", "tags": "100111011010110110000010100110101110001000001010011100100010110000110111221221111112122221112211212222122111121212221111221121111111212112222121111111111111111111111111111", "positions_angstrom": [[8.515, 5.917, 13.724], [8.244, 7.063, 5.038], [1.873, 1.411, 6.857], [1.596, 3.375, 11.208], [3.565, 5.572, 12.411], [2.45, 6.441, 10.056], [1.326, 9.439, 7.126], [6.158, 5.494, 10.41], [9.732, 2.619, 9.463], [7.905, 9.722, 8.334], [0.564, 3.672, 19.193], [9.821, 8.393, 6.316], [6.644, 5.368, 11.984], [3.414, 3.755, 19.234], [4.308, 3.884, 6.246], [2.003, 2.739, 12.62], [3.661, 1.076, 11.197], [9.495, 9.501, 8.663], [7.973, 9.884, 5.123], [5.726, 4.216, 5.523], [7.394, 2.097, 5.39], [3.8, 10.243, 7.352], [8.391, 2.668, 12.424], [7.485, 3.846, 7.44], [7.369, 5.671, 9.338], [7.238, 3.66, 5.827], [0.405, 1.994, 6.607], [0.425, 2.469, 10.532], [6.12, 1.748, 11.457], [1.698, 5.361, 7.593], [6.021, 8.498, 10.536], [2.68, 9.256, 7.974], [2.77, 3.667, 10.123], [3.235, 10.048, 10.8], [8.446, 1.735, 10.016], [7.784, 0.582, 7.453], [1.443, 4.853, 6.063], [3.001, 4.612, 5.552], [5.13, 10.243, 12.892], [8.394, 4.509, 5.048], [8.338, 4.94, 8.298], [3.43, 1.327, 7.247], [1.965, 6.646, 8.532], [0.536, 7.417, 8.589], [8.095, 9.111, 12.784], [4.382, 4.26, 7.85], [9.36, 4.172, 9.296], [0.031, 8.687, 7.719], [7.431, 8.528, 7.295], [2.362, 9.843, 9.455], [4.604, 9.232, 10.549], [6.974, 8.352, 11.852], [0.649, 3.451, 5.97], [0.347, 5.81, 5.259], [6.946, 9.493, 9.597], [4.195, 2.248, 6.159], [9.213, 5.822, 5.574], [9.158, 5.789, 7.201], [4.818, 1.212, 12.319], [9.852, 1.128, 5.726], [1.731, 7.06, 12.737], [0.267, 3.478, 17.55], [8.248, 0.815, 5.899], [3.086, 7.684, 7.914], [8.273, 8.459, 5.88], [10.147, 2.132, 8.002], [2.222, 6.003, 11.605], [4.09, 3.447, 9.235], [3.798, 1.894, 8.719], [7.689, 1.514, 11.418], [4.083, 6.3, 16.612], [5.528, 6.977, 10.227], [9.479, 0.334, 22.651], [5.556, 9.17, 23.352], [0.446, 9.282, 20.645], [4.282, 2.027, 24.55], [5.755, 5.491, 23.039], [5.697, 1.646, 20.819], [9.816, 7.192, 22.236], [1.955, 3.674, 20.658], [7.14, 2.461, 16.555], [3.976, 2.462, 16.465], [6.581, 3.765, 14.093], [3.175, 7.053, 24.296], [7.174, 5.466, 15.816], [1.387, 3.704, 22.857], [5.649, 1.957, 23.009], [8.109, 0.291, 24.188], [0.717, 5.7, 22.839], [2.33, 9.857, 17.669], [8.102, 0.206, 12.273], [0.841, 0.102, 16.643], [2.935, 3.706, 24.159], [3.736, 9.008, 24.745], [9.246, 3.138, 22.244], [7.457, 6.32, 21.949], [0.316, 1.902, 23.116], [6.813, -0.05, 20.43], [6.354, 7.439, 23.841], [7.204, 5.278, 24.537], [4.141, 3.611, 22.514], [6.669, 3.676, 22.632], [1.682, 4.254, 17.002], [9.069, 8.812, 24.15], [1.48, 7.648, 23.387], [3.192, 6.336, 14.305], [5.671, 4.415, 17.812], [9.421, 2.498, 20.212], [3.654, 4.329, 17.246], [8.33, 6.912, 23.711], [9.333, 2.607, 18.07], [9.478, 1.96, 24.669], [7.512, 6.067, 18.653], [1.804, 2.036, 24.722], [1.905, 5.462, 24.6], [1.459, 0.045, 23.181], [0.782, 2.01, 21.04], [6.646, 7.118, 20.33], [1.404, 6.684, 15.236], [5.366, 5.558, 20.846], [10.566, 9.141, 22.588], [4.208, 7.081, 22.638], [8.579, 0.759, 20.17], [5.402, 9.079, 14.441], [6.492, 9.848, 24.927], [5.595, 2.289, 15.377], [5.165, 7.479, 18.763], [3.511, 8.344, 14.715], [7.685, 3.564, 19.661], [6.364, 6.735, 17.184], [7.836, 3.979, 17.667], [7.991, 8.63, 19.794], [8.241, 3.604, 24.035], [3.457, 4.452, 15.002], [6.772, 0.229, 22.623], [1.48, 5.478, 20.999], [4.498, 2.137, 13.6], [7.002, 2.043, 24.518], [9.634, 5.337, 24.047], [4.158, 0.231, 22.674], [4.36, 5.319, 24.558], [9.853, 8.799, 19.193], [3.034, 0.427, 24.32], [5.941, 8.787, 21.248], [5.586, 6.703, 14.116], [0.325, 7.465, 18.048], [6.341, 0.011, 18.445], [9.612, 8.644, 12.753], [5.786, 0.352, 15.409], [10.312, 3.201, 14.303], [2.334, 9.568, 12.018], [9.718, 10.234, 17.811], [1.869, 0.468, 14.894], [10.051, 6.841, 16.235], [2.278, 2.61, 14.731], [3.587, 8.24, 17.496], [5.606, 8.563, 16.445], [7.519, 10.132, 16.863], [5.54, 3.66, 20.136], [7.442, 8.991, 14.265], [1.048, 4.867, 11.534], [8.79, 1.02, 14.952], [1.136, 9.005, 13.609], [9.693, 4.672, 16.92], [0.753, 2.102, 16.645], [9.478, 1.877, 13.652], [5.299, 4.139, 10.12], [0.117, 0.877, 12.932], [6.894, 5.47, 13.851], [8.095, 7.984, 16.909], [10.557, 9.08, 15.531]]}, "run_times": ["melt and quench of 2 cells with the learned potential PET-MAD, 64 runs (171 atoms): 2,659 to 7,281 s each on 4 vCPUs (AMD EPYC, Intel Xeon).", "r²SCAN relaxation, 127 runs (171 atoms): 703 to 15,956 s each on 16 vCPUs (AMD EPYC, Intel Xeon).", "HSE06 single point, 4 runs (171 atoms): 905 to 3,491 s each on 16 vCPUs (AMD EPYC, Intel Xeon).", "r²SCAN relaxation, with no result as it passed its time limit: 21,604 s on 16 vCPUs (AMD EPYC)."]}